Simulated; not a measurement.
{"formula": "W7MoSe16", "space_group": "P-6m2", "property": "point defect", "of": {"defect": "Mo vacancy"}, "method": {"name": "r²SCAN+rVV10 supercell at one k-point, searched from several starting structures in PBEsol, corrected for its size, and set against HSE06's band edges", "program": "VASP 6.6.1, with our DFT code for the band edges and the permittivity, and pydefect 0.10.1 for the correction", "known_error": "This sort of defect wasn't checked systematically, but donors' levels deeper than 0.1 eV were 0.4 eV from measured ones on average, and anion vacancies' 0.6 eV; formation energies were 0.5 eV off for Schottky and Frenkel pairs, nearly all in halides, and a like calculation of neutral oxygen vacancies was 0.8 eV off."}, "notes": ["Charges from +2 to −4 were calculated, in a supercell of 72 atoms whose images lie 11.4 Å apart. There, at one mean-value k-point, away from Γ, VASP relaxed 40 defect structures with PBEsol, and then, with r²SCAN+rVV10, the best at each charge that the defect held. A relaxation stops, often at its first step in the second functional, once it is predicted to gain under 4 meV more in the first or 8 meV in the second, and that gain is counted. One that runs out of steps may have up to 50 meV left. The size correction (after Kumagai and Oba) uses a static permittivity of 6.4 to 14.8 by axis."], "caution": "Some of these results are doubtful; see the notes after them.", "values": {"host_band_gap_eV": 1.48, "stable_charges": [0, -1, -2], "transition_levels": [{"charges": "0/-1", "above_valence_band_eV": 0.49, "below_conduction_band_eV": 0.99}, {"charges": "-1/-2", "above_valence_band_eV": 1.01, "below_conduction_band_eV": 0.48}], "formation_energy_with_fermi_level_at_valence_band_top_eV": {"+2": 4.17, "+1": 3.49, "0": 3.45, "-1": 3.94, "-2": 4.95, "-3": 6.46, "-4": 8.29}, "formation_energy_with_fermi_level_in_mid_gap_eV": 3.2, "growth_for_these_energies": {"favours_the_defect": "most", "chemical_potentials_from_elements_at_0_K_eV": {"Mo": -2.28}, "in_equilibrium_with": ["elemental Se", "solid WSe₂ from the Materials Project", "solid W₂MoSe₆ from our own calculations"]}, "opposite_growth": {"chemical_potentials_from_elements_at_0_K_eV": {"Mo": -0.44}, "in_equilibrium_with": ["elemental W", "solid WSe₂ from the Materials Project", "solid W₂MoSe₆ from our own calculations"], "adds_to_formation_energy_eV": 1.84}, "capture_of_a_carrier": {"charge_before": 0, "captures": "electron", "zero_phonon_line_eV": 0.99, "relaxation_energy_eV": 0.11, "mean_phonon_energy_meV": 17, "huang_rhys_factor": 6.7, "classical_barrier_to_nonradiative_capture_eV": 1.67, "emission_peak_if_radiative_eV": 0.88, "emission_width_at_300_K_eV": 0.18}}, "structure": {"cell": {"a": 6.602, "c": 13.143}, "sites": [["W", "1a", 0, 0, 0], ["W", "3j", 0.5, 0.5, 0], ["W", "3k", 0.8327, 0.1673, 0.5], ["Mo", "1d", "1/3", "2/3", 0.5], ["Se", "2g", 0, 0, 0.3737], ["Se", "2h", "1/3", "2/3", 0.1267], ["Se", "6n", 0.5001, 0.4999, 0.3734], ["Se", "6n", 0.8333, 0.1667, 0.1267]], "relaxed_in": "r²SCAN+rVV10", "starting_structure": "an ordered model of a disordered alloy, made by putting other elements into a structure from the Materials Project or the Crystallography Open Database and relaxing it with the learned potential PET-OMat"}, "ground_state": {"method": "r²SCAN+rVV10", "program": "our DFT code", "energy_above_hull_meV_per_atom": 0, "magnetic_order": "none"}, "notes_on_the_results": {"notes": ["Aligned by the mean electrostatic potential, HSE06's valence-band top lies 0.19 eV below r²SCAN+rVV10's, and its conduction-band bottom 0.20 eV above r²SCAN+rVV10's, whose gap is 1.09 eV with the supercell's settings. These values leave out spin–orbit coupling, which narrows the ground state's gap by 0.07 eV. Unless it is said below, a deep level stays put while those edges move, so its depth changes by that edge's shift.", "No positive state was found to be stable in the gap (though the crossing (+1/0) lies only 0.04 eV inside the valence band).", "At a charge of −2, its 6 nearest Se (at first 2.53 Å away) move by up to 0.1 Å outwards and 0.1 Å inwards. At a charge of −1, with one unpaired electron and 55% of the atoms' spin on three W, its 6 nearest Se (at first 2.53 Å away) move by up to 0.1 Å outwards and 0.1 Å inwards. At a charge of 0, its 6 nearest Se (at first 2.53 Å away) move by up to 0.1 Å outwards and 0.1 Å inwards.", "At a charge of 0 the defect can capture an electron from the conduction-band bottom, which frees 0.99 eV. The atoms then move, by 3.6 amu^½ Å in mass-weighted distance, and give 0.11 eV to phonons, so the emission peaks at 0.88 eV. By the forces that set off that motion, the phonons' mean energy is 17 meV, and so the Huang–Rhys factor is 6.7. That makes the band 0.10 eV wide at half its height in the cold, and 0.18 eV at 300 K. The two states' parabolas cross 1.7 eV up, which is the classical barrier to capture without light. Any error in HSE06's gap passes into these energies. Stiff modes rule the phonons' mean energy, so the Huang–Rhys factor is a lower bound. In our tests in GaN, this method's emission peaks were 0.15 to 0.9 eV too low.", "At a charge of −2 or above, the vacancy's holes can bond the anions around it in many ways. So further starting structures brought those anions together, or moved one towards the empty site. The most promising new structures, if any, were also relaxed in r²SCAN+rVV10, and count where it finds them clearly lower. A still lower one isn't ruled out. The spin isn't settled, since with two unpaired electrons the charge of 0 lies only about 0.03 eV higher than with none; and with three unpaired electrons the charge of −1 lies only about 0.05 eV higher than with one; and with two unpaired electrons the charge of −2 lies only about 0.03 eV higher than with none.", "These further numbers aren't settled. At a charge of −1 the search for a trapped hole found one that is bound by 0.96 eV, but only 17% of it lies on its leading atom. The distortion that traps the hole costs 0.06 eV, so that its light would peak at 0.47 eV.", "At a charge of +2, where it isn't stable, the last carriers may be the band's own, which only so small a cell holds near the defect. The size correction reaches 2.8 eV, so the energy at a charge of −3 and −4 is less sure. Each charge's spin was chosen at a k-point that splits degenerate levels, and in PBEsol unless another came close there, so a higher one may be the true one.", "The remaining notes are on the crystal's structure and ground state.", "At its size, the gap in r²SCAN+rVV10 is typically 20 to 40% too narrow, by our tests, and can be under half the real one."]}, "run_times": {"this_property": ["Our DFT code, r²SCAN single point, 2 runs (24 atoms): 18 s (32 k-points) and 41 s (108 k-points) on 4 vCPUs (AMD EPYC 9R45).", "Our DFT code, r²SCAN single point with band energies (24 atoms, 32 k-points, bands at 40 k-points): 27 s on 16 vCPUs (AMD EPYC).", "Our DFT code, r²SCAN single point with band energies, 3 runs (24 atoms): from 33 s (32 k-points, bands at 8 k-points) to 36 s (75 k-points, bands at 4 k-points) on 4 vCPUs (AMD EPYC), summing to 1.7 min.", "Our DFT code, HSE06 single point with band energies (24 atoms, 32 k-points, bands at 2 k-points): 2.4 min on 32 vCPUs (AMD EPYC).", "Our DFT code, r²SCAN DFPT Γ-point phonons, permittivity and Born charges with their ground state (24 atoms, 75 k-points, further k-points of its own for the field's response): 4.9 min on 16 vCPUs (AMD EPYC).", "pydefect, finite-size charge corrections, 55 runs: 2 to 4 s each on 4 vCPUs, summing to 2.1 min.", "Its runs, timed or not, include those on the perfect crystal, and any on an element, but not those behind its hull of competing phases."]}}